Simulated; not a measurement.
{"formula": "GdRh", "space_group": "Pm-3m", "property": "the elastic constants, and the bulk, shear and Young's moduli, in a hybrid", "method": {"name": "small strains in a hybrid, starting from the crystal as relaxed in r²SCAN0", "program": "dft", "run_in": "r²SCAN0", "in_general": "The crystal is strained slightly along each independent direction, in the hybrid that relaxed it and its own magnetic order. Each cell's atoms are relaxed on a coarse k-mesh, and r²SCAN's change of stress on a fine one corrects for that, except in a magnetic or correlated insulator, or where a strain nearly closes r²SCAN's gap. The moduli are Hill's means at 0 K. The DFT code relaxes the crystal and each strained cell's atoms, and gives the stresses. Our own scripts combine them and fit the constants."}, "caution": "Some of these results are doubtful; see the notes after them.", "structure": {"cell": {"a": 3.467}, "sites": [["Gd", "1a", 0, 0, 0], ["Rh", "1b", 0.5, 0.5, 0.5]], "relaxed_in": "r²SCAN0", "starting_structure": "a measured one from the Crystallography Open Database"}, "values": {"bulk_modulus_in_GPa": 93, "shear_modulus_in_GPa": 51, "Young's_modulus_in_GPa": 130}, "notes_on_the_results": {"notes": ["The DFT code strained the relaxed crystal in r²SCAN0. Its largest moment is 7.23 μB. Its stresses are corrected for a coarse k-mesh by runs of r²SCAN. r²SCAN has next to no gap there, so that correction is rough. With unscreened exchange a metal's shear constants may be further off. HSE06 is poor for d metals. In a magnetic alloy or element, r²SCAN0 has several states of the d orbitals, and one of lower symmetry may lie below this one. In our tests in HSE06 one did in four of eight such metals, by 0.04 to 0.21 eV per atom.", "Elastic constants in GPa (atoms relaxed under strains of about 2%): C₁₁ = 176, C₁₂ = 52.0, C₄₄ = 45.6.", "A polycrystal, by Hill's mean: bulk modulus 93.2 GPa, shear modulus 51.5 GPa, Young's modulus 130 GPa, Poisson's ratio 0.27.", "With 1,372 k-points on the coarse mesh in place of 1,331, the bulk and shear moduli are 100 and 60.0 GPa, and single strains' stiffnesses move by up to 40%.", "Held at the hybrid's lattice and not its own, and with its atoms relaxed, r²SCAN gives a bulk modulus of 101 GPa and a shear modulus of 32.3 GPa."], "on_the_method": {"caveats": ["The DFT code strained the relaxed crystal in r²SCAN0. Its largest moment is 7.23 μB. Its stresses are corrected for a coarse k-mesh by runs of r²SCAN.", "With 1,372 k-points on the coarse mesh in place of 1,331, the bulk and shear moduli are 100 and 60.0 GPa, and single strains' stiffnesses move by up to 40%.", "r²SCAN has next to no gap there, so that correction is rough. With unscreened exchange a metal's shear constants may be further off. HSE06 is poor for d metals. In a magnetic alloy or element, r²SCAN0 has several states of the d orbitals, and one of lower symmetry may lie below this one. In our tests in HSE06 one did in four of eight such metals, by 0.04 to 0.21 eV per atom."]}}, "run_times": {"this_calculation": ["r²SCAN relaxation in a fixed cell for the elastic constants, 3 runs (2 atoms, 24×24×24 k-mesh, spin-polarised, 1 step): 17 to 90 s each on 16 vCPUs, summing to 2.5 min.", "r²SCAN0 relaxation in a fixed cell for the elastic constants, 3 runs (2 atoms, 11×11×11 k-mesh, spin-polarised, 1 step): 3.0 to 7.8 min each on 16 vCPUs, summing to 17 min.", "r²SCAN single point for the elastic constants, 6 runs (2 atoms, spin-polarised): from 8 s (11×11×11 k-mesh) to 48 s (24×24×24 k-mesh) on 4 vCPUs (Intel Xeon), summing to 2.9 min.", "r²SCAN single point for the elastic constants, 2 runs (2 atoms, 24×24×24 k-mesh, spin-polarised): 81 to 83 s each on 16 vCPUs (Intel Xeon).", "r²SCAN0 single point for the elastic constants, 2 runs (2 atoms, 1,372 k-points, spin-polarised): 3.6 to 4.8 min each on 16 vCPUs.", "Together these used 8.4 vCPU-hours."]}}